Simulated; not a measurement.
{"formula": "CaSiO3", "space_group": "P2_1/c", "property": "infrared spectrum", "method": {"name": "r²SCAN, from the harmonic vibrations at Γ and the Born charges", "program": "dft", "known_error": "In our tests of r²SCAN on 200 measured infrared and Raman lines of 41 crystals, half of the frequencies were within 1.6% and nine in ten within 7%, soft ones worst, but no intensity was compared with a measurement."}, "notes": ["By symmetry, the optical modes are 45Ag + 45Bg, seen in Raman spectra alone; and 44Au + 43Bu, seen in infrared spectra alone.", "Only a few kinds of bond are examined in naming a mode's motion, so it may also stretch others.", "The lines are at their harmonic, transverse frequencies. Stability away from Γ wasn't calculated. Intensities are areas, averaged over directions and for a mole of the formula as it's written. A relative one has the largest as 100, and is null where symmetry forbids the line. Brackets give the direction of the field that is absorbed. Only the main shares of the kinetic energy are given.", "The remaining notes are on the crystal's structure and ground state.", "The gap in r²SCAN is typically 20 to 30% too narrow, by our tests."], "caution": "Some of these results are doubtful; see the notes after them.", "values": {"infrared_active_lines": 87, "strongest_line_cm-1": 954, "its_intensity_km_per_mol": 360, "total_intensity_km_per_mol": 3426, "highest_polar_longitudinal_frequency_cm-1": 1135, "lines": [{"frequency_cm-1": 53, "symmetry": "Bg", "relative_intensity": null, "raman_active": true, "kinetic_energy": "Ca 43%, O 38%, Si 20%"}, {"frequency_cm-1": 81, "symmetry": "Bg", "relative_intensity": null, "raman_active": true, "kinetic_energy": "Ca 41%, O 38%, Si 21%"}, {"frequency_cm-1": 83, "symmetry": "Au (∥ b)", "relative_intensity": 0, "raman_active": false, "kinetic_energy": "O 49%, Si 28%, Ca 23%"}, {"frequency_cm-1": 88, "symmetry": "Ag", "relative_intensity": null, "raman_active": true, "kinetic_energy": "O 48%, Si 29%, Ca 23%"}, {"frequency_cm-1": 88, "symmetry": "Bu (⊥ b)", "relative_intensity": 0, "raman_active": false, "kinetic_energy": "O 55%, Si 27%, Ca 18%"}, {"frequency_cm-1": 99, "symmetry": "Bg", "relative_intensity": null, "raman_active": true, "kinetic_energy": "O 64%, Ca 25%"}, {"frequency_cm-1": 102, "symmetry": "Bu (⊥ b)", "relative_intensity": 0, "raman_active": false, "kinetic_energy": "Ca 53%, O 37%"}, {"frequency_cm-1": 107, "symmetry": "Bg", "relative_intensity": null, "raman_active": true, "kinetic_energy": "O 62%, Ca 24%"}, {"frequency_cm-1": 107, "symmetry": "Au (∥ b)", "relative_intensity": 0, "raman_active": false, "kinetic_energy": "O 61%, Ca 22%, Si 17%"}, {"frequency_cm-1": 109, "symmetry": "Ag", "relative_intensity": null, "raman_active": true, "kinetic_energy": "O 56%, Si 30%"}, {"frequency_cm-1": 111, "symmetry": "Ag", "relative_intensity": null, "raman_active": true, "kinetic_energy": "O 49%, Ca 32%, Si 20%"}, {"frequency_cm-1": 115, "symmetry": "Ag", "relative_intensity": null, "raman_active": true, "kinetic_energy": "Ca 60%, O 32%"}, {"frequency_cm-1": 120, "symmetry": "Bu (⊥ b)", "relative_intensity": 0, "raman_active": false, "kinetic_energy": "Ca 46%, O 45%"}, {"frequency_cm-1": 121, "symmetry": "Ag", "relative_intensity": null, "raman_active": true, "kinetic_energy": "O 54%, Ca 38%"}, {"frequency_cm-1": 134, "symmetry": "Au (∥ b)", "relative_intensity": 2, "raman_active": false, "kinetic_energy": "Ca 47%, O 41%"}, {"frequency_cm-1": 137, "symmetry": "Au (∥ b)", "relative_intensity": 1, "raman_active": false, "kinetic_energy": "O 46%, Ca 37%, Si 17%"}, {"frequency_cm-1": 137, "symmetry": "Bg", "relative_intensity": null, "raman_active": true, "kinetic_energy": "O 52%, Ca 25%, Si 23%"}, {"frequency_cm-1": 145, "symmetry": "Bu (⊥ b)", "relative_intensity": 7, "raman_active": false, "kinetic_energy": "O 68%, Ca 24%"}, {"frequency_cm-1": 152, "symmetry": "Au (∥ b)", "relative_intensity": 0, "raman_active": false, "kinetic_energy": "O 47%, Ca 46%"}, {"frequency_cm-1": 153, "symmetry": "Bg", "relative_intensity": null, "raman_active": true, "kinetic_energy": "O 46%, Ca 45%"}, {"frequency_cm-1": 155, "symmetry": "Bu (⊥ b)", "relative_intensity": 1, "raman_active": false, "kinetic_energy": "O 54%, Ca 41%"}, {"frequency_cm-1": 157, "symmetry": "Ag", "relative_intensity": null, "raman_active": true, "kinetic_energy": "O 59%, Ca 36%"}, {"frequency_cm-1": 158, "symmetry": "Au (∥ b)", "relative_intensity": 0, "raman_active": false, "kinetic_energy": "O 58%, Ca 38%"}, {"frequency_cm-1": 160, "symmetry": "Ag", "relative_intensity": null, "raman_active": true, "kinetic_energy": "O 52%, Ca 43%"}, {"frequency_cm-1": 165, "symmetry": "Ag", "relative_intensity": null, "raman_active": true, "kinetic_energy": "O 47%, Ca 41%"}, {"frequency_cm-1": 167, "symmetry": "Bg", "relative_intensity": null, "raman_active": true, "kinetic_energy": "Ca 50%, O 41%"}, {"frequency_cm-1": 169, "symmetry": "Au (∥ b)", "relative_intensity": 0, "raman_active": false, "kinetic_energy": "O 53%, Ca 41%"}, {"frequency_cm-1": 170, "symmetry": "Ag", "relative_intensity": null, "raman_active": true, "kinetic_energy": "Ca 51%, O 41%"}, {"frequency_cm-1": 173, "symmetry": "Bg", "relative_intensity": null, "raman_active": true, "kinetic_energy": "O 61%, Ca 21%, Si 18%"}, {"frequency_cm-1": 174, "symmetry": "Bu (⊥ b)", "relative_intensity": 2, "raman_active": false, "kinetic_energy": "O 67%, Ca 22%"}, {"frequency_cm-1": 180, "symmetry": "Au (∥ b)", "relative_intensity": 0, "raman_active": false, "kinetic_energy": "O 48%, Ca 46%"}, {"frequency_cm-1": 182, "symmetry": "Bg", "relative_intensity": null, "raman_active": true, "kinetic_energy": "Ca 69%, O 24%"}, {"frequency_cm-1": 187, "symmetry": "Bu (⊥ b)", "relative_intensity": 2, "raman_active": false, "kinetic_energy": "O 67%, Ca 23%"}, {"frequency_cm-1": 188, "symmetry": "Au (∥ b)", "relative_intensity": 0, "raman_active": false, "kinetic_energy": "Ca 59%, O 33%"}, {"frequency_cm-1": 192, "symmetry": "Bg", "relative_intensity": null, "raman_active": true, "kinetic_energy": "O 48%, Ca 29%, Si 23%"}, {"frequency_cm-1": 192, "symmetry": "Ag", "relative_intensity": null, "raman_active": true, "kinetic_energy": "O 65%, Si 19%, Ca 16%"}, {"frequency_cm-1": 197, "symmetry": "Bg", "relative_intensity": null, "raman_active": true, "kinetic_energy": "O 72%, Ca 18%"}, {"frequency_cm-1": 200, "symmetry": "Ag", "relative_intensity": null, "raman_active": true, "kinetic_energy": "Ca 79%"}, {"frequency_cm-1": 206, "symmetry": "Au (∥ b)", "relative_intensity": 0, "raman_active": false, "kinetic_energy": "O 54%, Ca 36%"}, {"frequency_cm-1": 210, "symmetry": "Bu (⊥ b)", "relative_intensity": 5, "raman_active": false, "kinetic_energy": "Ca 62%, O 29%"}, {"frequency_cm-1": 213, "symmetry": "Ag", "relative_intensity": null, "raman_active": true, "kinetic_energy": "Ca 62%, O 26%"}, {"frequency_cm-1": 216, "symmetry": "Au (∥ b)", "relative_intensity": 11, "raman_active": false, "kinetic_energy": "Ca 54%, O 34%"}, {"frequency_cm-1": 224, "symmetry": "Ag", "relative_intensity": null, "raman_active": true, "kinetic_energy": "Ca 50%, O 42%"}, {"frequency_cm-1": 224, "symmetry": "Bu (⊥ b)", "relative_intensity": 1, "raman_active": false, "kinetic_energy": "Ca 45%, O 42%"}, {"frequency_cm-1": 230, "symmetry": "Au (∥ b)", "relative_intensity": 9, "raman_active": false, "kinetic_energy": "Ca 57%, O 33%"}, {"frequency_cm-1": 231, "symmetry": "Bg", "relative_intensity": null, "raman_active": true, "kinetic_energy": "Ca 53%, O 37%"}, {"frequency_cm-1": 235, "symmetry": "Ag", "relative_intensity": null, "raman_active": true, "kinetic_energy": "Ca 53%, O 42%"}, {"frequency_cm-1": 238, "symmetry": "Bu (⊥ b)", "relative_intensity": 25, "raman_active": false, "kinetic_energy": "O 48%, Ca 42%"}, {"frequency_cm-1": 242, "symmetry": "Bg", "relative_intensity": null, "raman_active": true, "kinetic_energy": "O 47%, Ca 47%"}, {"frequency_cm-1": 247, "symmetry": "Bu (⊥ b)", "relative_intensity": 8, "raman_active": false, "kinetic_energy": "O 50%, Ca 44%"}, {"frequency_cm-1": 248, "symmetry": "Ag", "relative_intensity": null, "raman_active": true, "kinetic_energy": "Ca 60%, O 34%"}, {"frequency_cm-1": 249, "symmetry": "Au (∥ b)", "relative_intensity": 0, "raman_active": false, "kinetic_energy": "Ca 62%, O 30%"}, {"frequency_cm-1": 254, "symmetry": "Au (∥ b)", "relative_intensity": 0, "raman_active": false, "kinetic_energy": "O 51%, Ca 41%"}, {"frequency_cm-1": 255, "symmetry": "Ag", "relative_intensity": null, "raman_active": true, "kinetic_energy": "O 52%, Ca 35%"}, {"frequency_cm-1": 258, "symmetry": "Bu (⊥ b)", "relative_intensity": 4, "raman_active": false, "kinetic_energy": "Ca 53%, O 37%"}, {"frequency_cm-1": 262, "symmetry": "Bg", "relative_intensity": null, "raman_active": true, "kinetic_energy": "Ca 57%, O 38%"}, {"frequency_cm-1": 265, "symmetry": "Au (∥ b)", "relative_intensity": 0, "raman_active": false, "kinetic_energy": "Ca 47%, O 46%"}, {"frequency_cm-1": 267, "symmetry": "Bu (⊥ b)", "relative_intensity": 4, "raman_active": false, "kinetic_energy": "O 50%, Ca 45%"}, {"frequency_cm-1": 269, "symmetry": "Bg", "relative_intensity": null, "raman_active": true, "kinetic_energy": "O 52%, Ca 44%"}, {"frequency_cm-1": 275, "symmetry": "Bu (⊥ b)", "relative_intensity": 10, "raman_active": false, "kinetic_energy": "Ca 55%, O 34%"}, {"frequency_cm-1": 276, "symmetry": "Au (∥ b)", "relative_intensity": 7, "raman_active": false, "kinetic_energy": "O 60%, Ca 28%"}, {"frequency_cm-1": 278, "symmetry": "Bg", "relative_intensity": null, "raman_active": true, "kinetic_energy": "Ca 58%, O 34%"}, {"frequency_cm-1": 279, "symmetry": "Ag", "relative_intensity": null, "raman_active": true, "kinetic_energy": "O 59%, Ca 34%"}, {"frequency_cm-1": 282, "symmetry": "Bu (⊥ b)", "relative_intensity": 7, "raman_active": false, "kinetic_energy": "Ca 65%, O 24%"}, {"frequency_cm-1": 288, "symmetry": "Bg", "relative_intensity": null, "raman_active": true, "kinetic_energy": "O 55%, Ca 33%"}, {"frequency_cm-1": 288, "symmetry": "Au (∥ b)", "relative_intensity": 9, "raman_active": false, "kinetic_energy": "O 62%, Ca 23%, Si 15%"}, {"frequency_cm-1": 289, "symmetry": "Bu (⊥ b)", "relative_intensity": 24, "raman_active": false, "kinetic_energy": "O 60%, Ca 32%"}, {"frequency_cm-1": 293, "symmetry": "Ag", "relative_intensity": null, "raman_active": true, "kinetic_energy": "O 58%, Ca 29%"}, {"frequency_cm-1": 298, "symmetry": "Bg", "relative_intensity": null, "raman_active": true, "kinetic_energy": "O 47%, Ca 45%"}, {"frequency_cm-1": 299, "symmetry": "Bu (⊥ b)", "relative_intensity": 13, "raman_active": false, "kinetic_energy": "O 60%, Ca 34%"}, {"frequency_cm-1": 302, "symmetry": "Bg", "relative_intensity": null, "raman_active": true, "kinetic_energy": "O 62%, Ca 31%"}, {"frequency_cm-1": 303, "symmetry": "Ag", "relative_intensity": null, "raman_active": true, "kinetic_energy": "O 56%, Ca 37%"}, {"frequency_cm-1": 304, "symmetry": "Bu (⊥ b)", "relative_intensity": 16, "raman_active": false, "kinetic_energy": "O 49%, Ca 48%"}, {"frequency_cm-1": 306, "symmetry": "Au (∥ b)", "relative_intensity": 0, "raman_active": false, "kinetic_energy": "Ca 46%, O 46%"}, {"frequency_cm-1": 311, "symmetry": "Bg", "relative_intensity": null, "raman_active": true, "kinetic_energy": "Ca 47%, O 44%"}, {"frequency_cm-1": 315, "symmetry": "Au (∥ b)", "relative_intensity": 0, "raman_active": false, "kinetic_energy": "O 59%, Ca 32%"}, {"frequency_cm-1": 318, "symmetry": "Ag", "relative_intensity": null, "raman_active": true, "kinetic_energy": "O 70%, Ca 23%"}, {"frequency_cm-1": 321, "symmetry": "Ag", "relative_intensity": null, "raman_active": true, "kinetic_energy": "O 64%, Ca 28%"}, {"frequency_cm-1": 326, "symmetry": "Au (∥ b)", "relative_intensity": 1, "raman_active": false, "kinetic_energy": "O 78%"}, {"frequency_cm-1": 329, "symmetry": "Bu (⊥ b)", "relative_intensity": 0, "raman_active": false, "kinetic_energy": "O 72%, Si 15%"}, {"frequency_cm-1": 331, "symmetry": "Bg", "relative_intensity": null, "raman_active": true, "kinetic_energy": "O 74%"}, {"frequency_cm-1": 334, "symmetry": "Ag", "relative_intensity": null, "raman_active": true, "kinetic_energy": "O 76%"}, {"frequency_cm-1": 335, "symmetry": "Bu (⊥ b)", "relative_intensity": 0, "raman_active": false, "kinetic_energy": "O 72%, Ca 19%"}, {"frequency_cm-1": 335, "symmetry": "Bg", "relative_intensity": null, "raman_active": true, "kinetic_energy": "O 73%, Ca 18%"}, {"frequency_cm-1": 337, "symmetry": "Bu (⊥ b)", "relative_intensity": 0, "raman_active": false, "kinetic_energy": "O 85%"}, {"frequency_cm-1": 339, "symmetry": "Au (∥ b)", "relative_intensity": 0, "raman_active": false, "kinetic_energy": "O 73%, Ca 19%"}, {"frequency_cm-1": 339, "symmetry": "Bg", "relative_intensity": null, "raman_active": true, "kinetic_energy": "O 77%"}, {"frequency_cm-1": 343, "symmetry": "Ag", "relative_intensity": null, "raman_active": true, "kinetic_energy": "O 91%"}, {"frequency_cm-1": 344, "symmetry": "Au (∥ b)", "relative_intensity": 0, "raman_active": false, "kinetic_energy": "O 82%"}, {"frequency_cm-1": 375, "symmetry": "Au (∥ b)", "relative_intensity": 0, "raman_active": false, "kinetic_energy": "O 91%"}, {"frequency_cm-1": 387, "symmetry": "Ag", "relative_intensity": null, "raman_active": true, "kinetic_energy": "O 93%"}, {"frequency_cm-1": 391, "symmetry": "Bu (⊥ b)", "relative_intensity": 4, "raman_active": false, "kinetic_energy": "O 93%"}, {"frequency_cm-1": 393, "symmetry": "Au (∥ b)", "relative_intensity": 12, "raman_active": false, "kinetic_energy": "O 79%"}, {"frequency_cm-1": 397, "symmetry": "Bu (⊥ b)", "relative_intensity": 2, "raman_active": false, "kinetic_energy": "O 76%, Si 19%"}, {"frequency_cm-1": 398, "symmetry": "Ag", "relative_intensity": null, "raman_active": true, "kinetic_energy": "O 75%, Si 17%"}, {"frequency_cm-1": 401, "symmetry": "Bg", "relative_intensity": null, "raman_active": true, "kinetic_energy": "O 80%"}, {"frequency_cm-1": 403, "symmetry": "Bg", "relative_intensity": null, "raman_active": true, "kinetic_energy": "O 77%, Si 17%"}, {"frequency_cm-1": 404, "symmetry": "Bu (⊥ b)", "relative_intensity": 5, "raman_active": false, "kinetic_energy": "O 73%, Si 17%"}, {"frequency_cm-1": 405, "symmetry": "Au (∥ b)", "relative_intensity": 2, "raman_active": false, "kinetic_energy": "O 73%, Si 16%"}, {"frequency_cm-1": 411, "symmetry": "Ag", "relative_intensity": null, "raman_active": true, "kinetic_energy": "O 75%, Si 17%"}, {"frequency_cm-1": 412, "symmetry": "Bg", "relative_intensity": null, "raman_active": true, "kinetic_energy": "O 80%"}, {"frequency_cm-1": 439, "symmetry": "Ag", "relative_intensity": null, "raman_active": true, "kinetic_energy": "O 78%, Si 21%"}, {"frequency_cm-1": 441, "symmetry": "Au (∥ b)", "relative_intensity": 24, "raman_active": false, "kinetic_energy": "O 76%, Si 22%"}, {"frequency_cm-1": 442, "symmetry": "Bg", "relative_intensity": null, "raman_active": true, "kinetic_energy": "O 84%"}, {"frequency_cm-1": 444, "symmetry": "Bu (⊥ b)", "relative_intensity": 3, "raman_active": false, "kinetic_energy": "O 83%"}, {"frequency_cm-1": 447, "symmetry": "Au (∥ b)", "relative_intensity": 59, "raman_active": false, "kinetic_energy": "O 70%, Si 29%"}, {"frequency_cm-1": 452, "symmetry": "Ag", "relative_intensity": null, "raman_active": true, "kinetic_energy": "O 72%, Si 26%"}, {"frequency_cm-1": 456, "symmetry": "Bu (⊥ b)", "relative_intensity": 36, "raman_active": false, "kinetic_energy": "O 69%, Si 30%"}, {"frequency_cm-1": 462, "symmetry": "Bu (⊥ b)", "relative_intensity": 4, "raman_active": false, "kinetic_energy": "O 63%, Si 35%"}, {"frequency_cm-1": 464, "symmetry": "Bg", "relative_intensity": null, "raman_active": true, "kinetic_energy": "O 65%, Si 34%"}, {"frequency_cm-1": 465, "symmetry": "Ag", "relative_intensity": null, "raman_active": true, "kinetic_energy": "O 65%, Si 33%"}, {"frequency_cm-1": 465, "symmetry": "Au (∥ b)", "relative_intensity": 19, "raman_active": false, "kinetic_energy": "O 67%, Si 30%"}, {"frequency_cm-1": 477, "symmetry": "Bg", "relative_intensity": null, "raman_active": true, "kinetic_energy": "O 69%, Si 26%"}, {"frequency_cm-1": 480, "symmetry": "Bu (⊥ b)", "relative_intensity": 2, "raman_active": false, "kinetic_energy": "O 67%, Si 27%"}, {"frequency_cm-1": 482, "symmetry": "Ag", "relative_intensity": null, "raman_active": true, "kinetic_energy": "O 70%, Si 29%"}, {"frequency_cm-1": 484, "symmetry": "Au (∥ b)", "relative_intensity": 4, "raman_active": false, "kinetic_energy": "O 73%, Si 26%"}, {"frequency_cm-1": 487, "symmetry": "Au (∥ b)", "relative_intensity": 0, "raman_active": false, "kinetic_energy": "O 73%, Si 25%"}, {"frequency_cm-1": 487, "symmetry": "Bg", "relative_intensity": null, "raman_active": true, "kinetic_energy": "O 72%, Si 22%"}, {"frequency_cm-1": 492, "symmetry": "Ag", "relative_intensity": null, "raman_active": true, "kinetic_energy": "O 75%, Si 23%"}, {"frequency_cm-1": 503, "symmetry": "Bu (⊥ b)", "relative_intensity": 1, "raman_active": false, "kinetic_energy": "O 79%, Si 18%"}, {"frequency_cm-1": 505, "symmetry": "Bg", "relative_intensity": null, "raman_active": true, "kinetic_energy": "O 78%, Si 17%"}, {"frequency_cm-1": 506, "symmetry": "Bu (⊥ b)", "relative_intensity": 0, "raman_active": false, "kinetic_energy": "O 79%, Si 17%"}, {"frequency_cm-1": 507, "symmetry": "Au (∥ b)", "relative_intensity": 7, "raman_active": false, "kinetic_energy": "O 78%, Si 20%"}, {"frequency_cm-1": 507, "symmetry": "Ag", "relative_intensity": null, "raman_active": true, "kinetic_energy": "O 78%, Si 20%"}, {"frequency_cm-1": 512, "symmetry": "Bg", "relative_intensity": null, "raman_active": true, "kinetic_energy": "O 76%, Si 19%"}, {"frequency_cm-1": 555, "symmetry": "Bu (⊥ b)", "relative_intensity": 12, "raman_active": false, "kinetic_energy": "O 75%, Si 22%"}, {"frequency_cm-1": 565, "symmetry": "Au (∥ b)", "relative_intensity": 0, "raman_active": false, "kinetic_energy": "O 78%, Si 22%"}, {"frequency_cm-1": 575, "symmetry": "Ag", "relative_intensity": null, "raman_active": true, "kinetic_energy": "O 77%, Si 19%"}, {"frequency_cm-1": 576, "symmetry": "Bg", "relative_intensity": null, "raman_active": true, "kinetic_energy": "O 80%, Si 16%"}, {"frequency_cm-1": 627, "symmetry": "Au (∥ b)", "relative_intensity": 0, "raman_active": false, "kinetic_energy": "O 69%, Si 30%"}, {"frequency_cm-1": 632, "symmetry": "Ag", "relative_intensity": null, "raman_active": true, "kinetic_energy": "O 68%, Si 32%"}, {"frequency_cm-1": 637, "symmetry": "Bu (⊥ b)", "relative_intensity": 17, "raman_active": false, "kinetic_energy": "O 67%, Si 31%"}, {"frequency_cm-1": 643, "symmetry": "Bg", "relative_intensity": null, "raman_active": true, "kinetic_energy": "O 67%, Si 32%"}, {"frequency_cm-1": 682, "symmetry": "Ag", "relative_intensity": null, "raman_active": true, "kinetic_energy": "Si 65%, O 34%"}, {"frequency_cm-1": 682, "symmetry": "Au (∥ b)", "relative_intensity": 4, "raman_active": false, "kinetic_energy": "Si 65%, O 34%"}, {"frequency_cm-1": 687, "symmetry": "Bu (⊥ b)", "relative_intensity": 1, "raman_active": false, "kinetic_energy": "Si 71%, O 28%"}, {"frequency_cm-1": 688, "symmetry": "Au (∥ b)", "relative_intensity": 1, "raman_active": false, "kinetic_energy": "Si 68%, O 32%"}, {"frequency_cm-1": 688, "symmetry": "Bg", "relative_intensity": null, "raman_active": true, "kinetic_energy": "Si 70%, O 29%"}, {"frequency_cm-1": 688, "symmetry": "Ag", "relative_intensity": null, "raman_active": true, "kinetic_energy": "Si 67%, O 32%"}, {"frequency_cm-1": 707, "symmetry": "Bu (⊥ b)", "relative_intensity": 0, "raman_active": false, "kinetic_energy": "Si 62%, O 37%"}, {"frequency_cm-1": 707, "symmetry": "Bg", "relative_intensity": null, "raman_active": true, "kinetic_energy": "Si 62%, O 37%"}, {"frequency_cm-1": 890, "symmetry": "Ag", "relative_intensity": null, "raman_active": true, "kinetic_energy": "O 69%, Si 31%", "motion": "stretches Si–O"}, {"frequency_cm-1": 892, "symmetry": "Bu (⊥ b)", "relative_intensity": 86, "raman_active": false, "kinetic_energy": "O 71%, Si 29%", "motion": "stretches Si–O"}, {"frequency_cm-1": 893, "symmetry": "Au (∥ b)", "relative_intensity": 4, "raman_active": false, "kinetic_energy": "O 69%, Si 31%", "motion": "stretches Si–O"}, {"frequency_cm-1": 900, "symmetry": "Bg", "relative_intensity": null, "raman_active": true, "kinetic_energy": "O 70%, Si 30%", "motion": "stretches Si–O"}, {"frequency_cm-1": 901, "symmetry": "Ag", "relative_intensity": null, "raman_active": true, "kinetic_energy": "O 72%, Si 28%", "motion": "stretches Si–O"}, {"frequency_cm-1": 902, "symmetry": "Au (∥ b)", "relative_intensity": 31, "raman_active": false, "kinetic_energy": "O 71%, Si 28%", "motion": "stretches Si–O"}, {"frequency_cm-1": 907, "symmetry": "Bu (⊥ b)", "relative_intensity": 2, "raman_active": false, "kinetic_energy": "O 72%, Si 28%", "motion": "stretches Si–O"}, {"frequency_cm-1": 908, "symmetry": "Bg", "relative_intensity": null, "raman_active": true, "kinetic_energy": "O 72%, Si 28%", "motion": "stretches Si–O"}, {"frequency_cm-1": 935, "symmetry": "Au (∥ b)", "relative_intensity": 99, "raman_active": false, "kinetic_energy": "O 79%, Si 21%", "motion": "stretches Si–O"}, {"frequency_cm-1": 935, "symmetry": "Ag", "relative_intensity": null, "raman_active": true, "kinetic_energy": "O 79%, Si 21%", "motion": "stretches Si–O"}, {"frequency_cm-1": 935, "symmetry": "Bu (⊥ b)", "relative_intensity": 1, "raman_active": false, "kinetic_energy": "O 78%, Si 22%", "motion": "stretches Si–O"}, {"frequency_cm-1": 935, "symmetry": "Bg", "relative_intensity": null, "raman_active": true, "kinetic_energy": "O 78%, Si 22%", "motion": "stretches Si–O"}, {"frequency_cm-1": 954, "symmetry": "Bu (⊥ b)", "relative_intensity": 100, "raman_active": false, "kinetic_energy": "O 65%, Si 35%", "motion": "stretches Si–O"}, {"frequency_cm-1": 961, "symmetry": "Au (∥ b)", "relative_intensity": 0, "raman_active": false, "kinetic_energy": "O 70%, Si 30%", "motion": "stretches Si–O"}, {"frequency_cm-1": 968, "symmetry": "Bg", "relative_intensity": null, "raman_active": true, "kinetic_energy": "O 69%, Si 31%", "motion": "stretches Si–O"}, {"frequency_cm-1": 968, "symmetry": "Ag", "relative_intensity": null, "raman_active": true, "kinetic_energy": "O 70%, Si 30%", "motion": "stretches Si–O"}, {"frequency_cm-1": 998, "symmetry": "Au (∥ b)", "relative_intensity": 0, "raman_active": false, "kinetic_energy": "O 60%, Si 40%", "motion": "stretches Si–O"}, {"frequency_cm-1": 998, "symmetry": "Ag", "relative_intensity": null, "raman_active": true, "kinetic_energy": "O 59%, Si 41%", "motion": "stretches Si–O"}, {"frequency_cm-1": 1007, "symmetry": "Bu (⊥ b)", "relative_intensity": 81, "raman_active": false, "kinetic_energy": "O 62%, Si 38%", "motion": "stretches Si–O"}, {"frequency_cm-1": 1009, "symmetry": "Bg", "relative_intensity": null, "raman_active": true, "kinetic_energy": "O 58%, Si 41%", "motion": "stretches Si–O"}, {"frequency_cm-1": 1011, "symmetry": "Bg", "relative_intensity": null, "raman_active": true, "kinetic_energy": "O 64%, Si 36%", "motion": "stretches Si–O"}, {"frequency_cm-1": 1015, "symmetry": "Bu (⊥ b)", "relative_intensity": 36, "raman_active": false, "kinetic_energy": "O 66%, Si 34%", "motion": "stretches Si–O"}, {"frequency_cm-1": 1016, "symmetry": "Au (∥ b)", "relative_intensity": 0, "raman_active": false, "kinetic_energy": "O 63%, Si 37%", "motion": "stretches Si–O"}, {"frequency_cm-1": 1016, "symmetry": "Ag", "relative_intensity": null, "raman_active": true, "kinetic_energy": "O 57%, Si 43%", "motion": "stretches Si–O"}, {"frequency_cm-1": 1022, "symmetry": "Au (∥ b)", "relative_intensity": 0, "raman_active": false, "kinetic_energy": "O 69%, Si 31%", "motion": "stretches Si–O"}, {"frequency_cm-1": 1024, "symmetry": "Ag", "relative_intensity": null, "raman_active": true, "kinetic_energy": "O 75%, Si 25%", "motion": "stretches Si–O"}, {"frequency_cm-1": 1027, "symmetry": "Bu (⊥ b)", "relative_intensity": 34, "raman_active": false, "kinetic_energy": "O 66%, Si 34%", "motion": "stretches Si–O"}, {"frequency_cm-1": 1030, "symmetry": "Bg", "relative_intensity": null, "raman_active": true, "kinetic_energy": "O 64%, Si 35%", "motion": "stretches Si–O"}, {"frequency_cm-1": 1042, "symmetry": "Ag", "relative_intensity": null, "raman_active": true, "kinetic_energy": "O 57%, Si 43%", "motion": "stretches Si–O"}, {"frequency_cm-1": 1068, "symmetry": "Ag", "relative_intensity": null, "raman_active": true, "kinetic_energy": "O 84%, Si 16%", "motion": "stretches Si–O"}, {"frequency_cm-1": 1068, "symmetry": "Au (∥ b)", "relative_intensity": 22, "raman_active": false, "kinetic_energy": "O 84%, Si 15%", "motion": "stretches Si–O"}, {"frequency_cm-1": 1069, "symmetry": "Bu (⊥ b)", "relative_intensity": 46, "raman_active": false, "kinetic_energy": "O 64%, Si 36%", "motion": "stretches Si–O"}, {"frequency_cm-1": 1070, "symmetry": "Bg", "relative_intensity": null, "raman_active": true, "kinetic_energy": "O 80%, Si 19%", "motion": "stretches Si–O"}, {"frequency_cm-1": 1071, "symmetry": "Bg", "relative_intensity": null, "raman_active": true, "kinetic_energy": "O 61%, Si 38%", "motion": "stretches Si–O"}, {"frequency_cm-1": 1071, "symmetry": "Bu (⊥ b)", "relative_intensity": 16, "raman_active": false, "kinetic_energy": "O 78%, Si 22%", "motion": "stretches Si–O"}, {"frequency_cm-1": 1133, "symmetry": "Au (∥ b)", "relative_intensity": 0, "raman_active": false, "kinetic_energy": "O 57%, Si 42%", "motion": "stretches Si–O"}]}, "structure": {"cell": {"a": 7.075, "b": 7.32, "c": 15.417, "beta": 95.51}, "sites": [["Ca", "4e", 0.0289, 0.1246, 0.2527], ["Ca", "4e", 0.2601, 0.6266, 0.5998], ["Ca", "4e", 0.2632, 0.1218, 0.602], ["Si", "4e", 0.2306, 0.1584, 0.9075], ["Si", "4e", 0.2306, 0.5924, 0.9076], ["Si", "4e", 0.4434, 0.6238, 0.3015], ["O", "4e", 0.0346, 0.6392, 0.8494], ["O", "4e", 0.0358, 0.1124, 0.8479], ["O", "4e", 0.2337, 0.1223, 0.0092], ["O", "4e", 0.2369, 0.6278, 0.0099], ["O", "4e", 0.2725, 0.1242, 0.39], ["O", "4e", 0.2997, 0.6238, 0.2144], ["O", "4e", 0.3299, 0.1253, 0.201], ["O", "4e", 0.4063, 0.6967, 0.8644], ["O", "4e", 0.4076, 0.0556, 0.8642]], "relaxed_in": "r²SCAN", "starting_structure": "a measured one from the Crystallography Open Database"}, "ground_state": {"method": "r²SCAN", "program": "dft", "energy_above_hull_meV_per_atom": 0, "magnetic_order": "none"}, "notes_on_the_results": {"notes": ["The second strongest line, at 935 cm⁻¹, is 99% as strong as the strongest, so a small error could make them change places.", "The Born charges, as means over directions and each element's atoms, are 2.36 for Ca, 3.12 for Si and −1.83 for O. A line's dipole needn't follow from the mean Born charges, since their principal values run from −3.00 to −1.09 for O."]}, "run_times": {"this_property": ["r²SCAN DFPT Γ-point phonons, permittivity and Born charges with their ground state (60 atoms, 18 k-points, further k-points of its own for the field's response): 5.3 min on 16 vCPUs (AMD EPYC)."]}}